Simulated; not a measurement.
{"formula": "Y4CTe2Se", "space_group": "P2/m", "property": "relaxed structure and formation energy", "method": {"name": "r²SCAN", "program": "dft", "known_error": "On compounds other than oxides and halides in our tests, it missed measured formation enthalpies by 0.06 eV per atom and volumes by 1.6% on average. Its competing phases and elements may have used any of our builds. Put on one zero, their energies agreed within 0.13 meV per atom in nine of ten, but about one magnetic run in fifty ended in another state."}, "notes": ["A learned potential took the relaxation's first steps, and DFT finished it. No distortion of lower symmetry was looked for, except any that an order of spins or orbitals brings, so the crystal may be unstable against one.", "The values with spin–orbit coupling rest on a further run, with no atom moved. All the others leave it out.", "The hull is built from a list of measured and predicted phases of these elements, in the same method. Most of those were relaxed by a learned potential and then loosely by DFT, which in a few left the potential's cell as it was.", "In our tests the cohesive energies of 22 transition metals missed by 0.4 eV per atom on average, and a compound carries its elements' errors in proportion.", "The states at the Fermi level are averaged over about 0.1 eV.", "A label such as Y1 counts that element's sites, in the structure's order.", "Our list of phases has no other structure of this formula, so none was compared."], "values": {"formation_energy_eV_per_atom": -1.47, "energy_above_hull_meV_per_atom": 14, "cohesive_energy_eV_per_atom": 5.37, "band_gap_eV": 0.0, "states_at_fermi_level_per_eV_per_atom": 0.34, "unenhanced_sommerfeld_coefficient_mJ_per_K2_per_mol_of_atoms": 0.79, "density_g_per_cm3": 5.9, "volume_Å3_per_atom": 24.68, "magnetic_order": "none", "formation_energy_with_spin_orbit_eV_per_atom": -1.465, "band_gap_with_spin_orbit_eV": 0.0, "states_at_fermi_level_with_spin_orbit_per_eV_per_atom": 0.34, "dimensions_of_bonding": 3, "is_polar": false, "nearest_neighbours_Å": {"Y–C": 2.51, "Y–Se": 2.85, "Y–Te": 3.02}, "neighbours": {"Y1": "1 C at 2.51 Å, 2 Se at 2.85 Å, 3 Te (2 at 3.03 and 1 at 3.33 Å) and 4 Y (2 at 3.59 and 2 at 3.67 Å) [YCSe₂Te₃ octahedron, uneven bonds, angles 79 to 98°]", "Y2": "2 C at 2.62 Å (100° apart), 1 Se at 2.89 Å, 3 Te (1 at 3.02 and 2 at 3.23 Å) and 5 Y (1 at 3.37, 2 at 3.59 and 2 at 3.67 Å) [YC₂SeTe₃ octahedron, angles 77 to 100°]", "C": "6 Y (2 at 2.51 and 4 at 2.62 Å)", "Te1": "6 Y (2 at 3.02 and 4 at 3.03 Å)", "Te2": "6 Y (4 at 3.23 and 2 at 3.33 Å)", "Se": "6 Y (4 at 2.85 and 2 at 2.89 Å)"}, "lowest_mixture_of_other_formulas": [{"formula": "Y6CTe5", "space_group": "C2/m", "share_of_atoms": 0.6, "formation_energy_eV_per_atom": -1.414, "structure_is_from": "Alexandria"}, {"formula": "Y3CSe2", "space_group": "Fddd", "share_of_atoms": 0.3, "formation_energy_eV_per_atom": -1.649, "structure_is_by_analogy": true}, {"formula": "Y2CSe", "space_group": "R-3m", "share_of_atoms": 0.1, "formation_energy_eV_per_atom": -1.41, "structure_is_from": "Alexandria"}], "energy_above_that_mixture_meV_per_atom": 14}, "structure": {"cell": {"a": 7.086, "b": 4.004, "c": 7.328, "beta": 108.3}, "sites": [["Y", "2m", 0.2282, 0, 0.7975], ["Y", "2n", 0.204, 0.5, 0.1954], ["C", "1a", 0, 0, 0], ["Te", "1f", 0, 0.5, 0.5], ["Te", "1g", 0.5, 0, 0.5], ["Se", "1e", 0.5, 0.5, 0]], "relaxed_in": "r²SCAN", "before_relaxation": {"source": "a calculated one from the Alexandria database", "space_group": "P2/m", "cell": {"a": 7.097, "b": 4.003, "c": 7.358, "beta": 108.23}, "sites": [["Y", "2m", 0.228, 0, 0.7974], ["Y", "2n", 0.2047, 0.5, 0.1955], ["C", "1a", 0, 0, 0], ["Te", "1f", 0, 0.5, 0.5], ["Te", "1g", 0.5, 0, 0.5], ["Se", "1e", 0.5, 0.5, 0]]}}, "notes_on_the_results": {"notes": ["Through its 1 C, 3 Te and 2 Se, Y1 shares edges with 12 Y, and corners with 6 Y (Y–C/Se/Te–Y 180°). Through its 2 C, 3 Te and 1 Se, Y2 shares edges with 12 Y, and corners with 6 Y (Y–C/Se/Te–Y 180°).", "The formation energy is relative to hcp Y (ferromagnetic in r²SCAN, unlike the real metal; the moments lower that metal by about 40 meV per Y atom), graphite, trigonal Te and trigonal Se.", "No lower state came from starting with parallel spins."]}, "run_times": {"relaxation_and_ground_state": ["The learned potential PET-MAD, first guess at the structure, which DFT may not use (8 atoms): 15 s on 4 vCPUs (AMD EPYC).", "r²SCAN single point, 4 runs (8 atoms): from 13 s (168 k-points, light settings) to 28 s (168 k-points, spin-polarised, light settings) on 4 vCPUs (AMD EPYC), summing to 83 s.", "r²SCAN single point (8 atoms, 420 k-points): 10 s on 16 vCPUs (AMD EPYC).", "r²SCAN relaxation (8 atoms, 200 k-points, 5 steps): 10 s on 16 vCPUs (AMD EPYC).", "r²SCAN single point with band energies (8 atoms, 240 k-points, bands at 324 k-points): 11 s on 16 vCPUs (AMD EPYC).", "r²SCAN single point with density of states (8 atoms, 96 k-points, 768-point k-mesh for the density of states): 7 s on 16 vCPUs (AMD EPYC).", "r²SCAN+SOC single point with density of states (8 atoms, 96 k-points, 768-point k-mesh for the density of states): 26 s on 16 vCPUs (AMD EPYC).", "Together these used 24 vCPU-minutes."]}}